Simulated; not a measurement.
{"formula": "Ti7Sn3O20", "space_group": "Cmmm", "property": "electric field gradients and quadrupole couplings", "method": {"name": "r²SCAN", "program": "dft", "known_error": "In our tests on 74 crystals, 83 quadrupole couplings of various elements lay typically 10% from the measured ones, and within 25% four times in five, though small ones can be far off."}, "notes": ["The gradients are for atoms at rest. Vzz is the tensor's principal value of largest size. A coupling is the size of eQVzz/h, for the isotope's tabulated quadrupole moment Q (Stone, IAEA, INDC(NDS)-0833, 2021). A site's number counts its element's sites in the structure's order.", "Spin–orbit coupling is left out, which can move the gradients at and beside Sn. In our tests it moved some heavy elements' by next to nothing, and Bi's in Bi₂Se₃ by over half.", "The remaining notes are on the crystal's structure and ground state.", "The gap in r²SCAN is typically 20 to 30% too narrow, by our tests."], "caution": "Some of these results are doubtful; see the notes after them.", "structure": {"cell": {"a": 6.573, "b": 6.572, "c": 15.153}, "sites": [["Ti", "2a", 0, 0, 0], ["Ti", "4k", 0, 0, 0.4005], ["Ti", "4l", 0, 0.5, 0.0971], ["Ti", "4l", 0, 0.5, 0.2982], ["Sn", "2c", 0.5, 0, 0.5], ["Sn", "4k", 0, 0, 0.2], ["O", "4g", 0.3055, 0, 0], ["O", "4j", 0, 0.1879, 0.5], ["O", "8n", 0, 0.1994, 0.0951], ["O", "8n", 0, 0.2005, 0.3036], ["O", "8o", 0.2998, 0, 0.3956], ["O", "8o", 0.312, 0, 0.1984]], "relaxed_in": "r²SCAN", "starting_structure": "a calculated one from the Materials Project"}, "values": {"sites": {"Ti1": {"Vzz_1e21_V_per_m2": 2.86, "asymmetry": 0.84, "Vzz_axis": "along a (towards a neighbouring O)", "isotope": "49Ti", "quadrupole_coupling_size_MHz": 17.1, "highest_NQR_line_MHz": 3.39}, "Ti2": {"Vzz_1e21_V_per_m2": 1.93, "asymmetry": 0.55, "Vzz_axis": "along b", "isotope": "49Ti", "quadrupole_coupling_size_MHz": 11.5, "highest_NQR_line_MHz": 2.39}, "Ti3": {"Vzz_1e21_V_per_m2": -1.86, "asymmetry": 0.93, "Vzz_axis": "along c", "isotope": "49Ti", "quadrupole_coupling_size_MHz": 11.1, "highest_NQR_line_MHz": 2.16}, "Ti4": {"Vzz_1e21_V_per_m2": 2.16, "asymmetry": 0.5, "Vzz_axis": "along a", "isotope": "49Ti", "quadrupole_coupling_size_MHz": 12.9, "highest_NQR_line_MHz": 2.69}, "Sn1": {"Vzz_1e21_V_per_m2": -4.13, "asymmetry": 0.33}, "Sn2": {"Vzz_1e21_V_per_m2": -3.71, "asymmetry": 0.61}, "O1": {"Vzz_1e21_V_per_m2": -3.54, "asymmetry": 0.65, "isotope": "17O", "quadrupole_coupling_size_MHz": 2.19, "highest_NQR_line_MHz": 0.614}, "O2": {"Vzz_1e21_V_per_m2": 5.56, "asymmetry": 0.62, "isotope": "17O", "quadrupole_coupling_size_MHz": 3.44, "highest_NQR_line_MHz": 0.971}, "O3": {"Vzz_1e21_V_per_m2": -4.68, "asymmetry": 0.99, "isotope": "17O", "quadrupole_coupling_size_MHz": 2.9, "highest_NQR_line_MHz": 0.767}, "O4": {"Vzz_1e21_V_per_m2": -5.52, "asymmetry": 0.88, "isotope": "17O", "quadrupole_coupling_size_MHz": 3.41, "highest_NQR_line_MHz": 0.921}, "O5": {"Vzz_1e21_V_per_m2": -5.56, "asymmetry": 0.86, "isotope": "17O", "quadrupole_coupling_size_MHz": 3.44, "highest_NQR_line_MHz": 0.931}, "O6": {"Vzz_1e21_V_per_m2": 5.53, "asymmetry": 0.65, "isotope": "17O", "quadrupole_coupling_size_MHz": 3.42, "highest_NQR_line_MHz": 0.96}}}, "ground_state": {"method": "r²SCAN", "program": "dft", "energy_above_hull_meV_per_atom": 37, "magnetic_order": "none"}, "notes_on_the_results": {"notes": ["Where the asymmetry is near 1, Vzz's sign and axis say little."]}, "run_times": {"this_property": ["r²SCAN single point with electric field gradients (30 atoms, 120 k-points): 12 s on 16 vCPUs (AMD EPYC)."]}}